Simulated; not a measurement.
{"formula": "Al2SbO6", "space_group": "P4_2/mnm", "property": "orbital make-up of the electronic states", "method": {"name": "r²SCAN, with Löwdin's projections of the states", "program": "our DFT code", "known_error": "In our tests on 61 crystals, our DFT code and VASP agreed within 0.05 eV on a centre and 1 point on a share nine times in ten, but another choice of orbitals often changes a share by 10 to 60% of itself, and typically moves a centre by 0.1 eV, or by 0.3 for an early metal's d and 0.7 for a metal's p."}, "notes": ["Our DFT code projects the states on free atoms' orbitals, made orthogonal by Löwdin's method, and our own script averages over energy, so counts and shares are approximate.", "A shell's centre is the mean energy of the middle 80% of its filled states, over all its element's atoms, and its marks are the means around their 10% and 90% points. Its count includes its share of the bonds, so a formally empty shell has one too.", "What a shell has below the lowest energy that is counted, as in the 2s bands of N, O and F, is left out, so its count can be short.", "Energies are from the Fermi level, and states are counted down to −12 eV, or −17 for Sb 5s. A shell may have gaps between its marks, so its centre is a mean and needn't be a level. Weight in a distant band can pull a mark far out, and the centre too.", "Densities of states are of both spins, and are converged to about 5%, except beside narrow peaks and in dips. Those at the Fermi level are averaged over about 0.1 eV, so beside a steep edge they take in its tail.", "The rest of the states lies in shells that aren't named, such as most elements' outer s, or in no orbital, as between the atoms.", "These states are calculated without spin–orbit coupling, which would split Sb 5p.", "The remaining notes are on the crystal's structure and ground state.", "r²SCAN can give a metal moments that are too large, or that the real one lacks, and can choose the wrong order."], "caution": "The crystal's structure or ground state is in some doubt; see the notes after the results.", "structure": {"cell": {"a": 4.488, "c": 8.794}, "sites": [["Al", "4e", 0, 0, 0.3355], ["Sb", "2a", 0, 0, 0], ["O", "4f", 0.3102, 0.3102, 0], ["O", "8j", 0.3, 0.3, 0.3267]], "relaxed_in": "r²SCAN", "starting_structure": "a calculated one from the Alexandria database"}, "values": {"filled_shells": {"Al 3p": {"electrons_per_atom": 0.6, "centre_eV": -3.78, "lower_mark_eV": -5.8, "upper_mark_eV": -2.0}, "Sb 5s": {"electrons_per_atom": 0.7, "centre_eV": -8.07, "lower_mark_eV": -8.5, "upper_mark_eV": -5.5}, "Sb 5p": {"electrons_per_atom": 1.1, "centre_eV": -4.65, "lower_mark_eV": -6.2, "upper_mark_eV": -2.6}, "O 2p": {"electrons_per_atom": 5.0, "centre_eV": -2.57, "lower_mark_eV": -5.8, "upper_mark_eV": -0.6}}, "states_at_the_fermi_level_per_eV_per_atom": 0.41, "mean_states_per_eV_per_atom_in_ranges_from_the_fermi_level": {"−1.5 to 0 eV": 0.75, "−0.3 to 0 eV": 0.53, "0 to 0.3 eV": 0.26, "0 to 1.5 eV": 0.074}, "shares_at_the_fermi_level_percent": {"O 2p": 98, "the rest": 2}, "states_at_the_fermi_level_per_eV_per_atom_of_its_element": {"Al 3p": 0.005, "Sb 5s": 0.0, "Sb 5p": 0.013, "O 2p": 0.6}}, "ground_state": {"method": "r²SCAN", "program": "our DFT code", "energy_above_hull_meV_per_atom": 108, "magnetic_order": "ferromagnetic", "kind_of_order_is_decided_in_this_method": false}, "notes_on_the_results": {"notes": ["Within 1.5 eV of the Fermi level the density of states, per eV and atom and averaged over about 0.1 eV, is highest (0.97) at −0.80 eV. It stays above half of that from −2.73 to −0.12 eV, which reaches beyond those 1.5 eV. Within 1.5 eV of the Fermi level it is lowest (0.000) at the upper end of that range.", "The remaining notes are on the crystal's structure and ground state.", "The magnetic order is undecided, since a rougher run with opposed spins, which are slight within the atomic spheres, ended near or below parallel spins and wasn't followed up.", "The crystal's carriers and moments are those of holes in its anions' p bands. A functional without exact exchange spreads such holes too far, and so can a hybrid on the same symmetric structure. A real crystal would probably trap them, on single anions or in bonds between two, and not be a magnetic metal."]}, "run_times": {"this_property": ["Our DFT code, r²SCAN single point with density of states (18 atoms, 256 k-points, 1,800-point k-mesh for the density of states, spin-polarised): 33 s on 16 vCPUs (AMD EPYC)."]}}